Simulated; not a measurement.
{"formula": "KMgRuCl6", "space_group": "P312", "property": "band gap", "method": {"name": "HSE06, without phonons or spin–orbit coupling", "program": "dft", "known_error": "In our one test on a magnet of a 4d or 5d metal HSE06's gap was about 2 eV wider than the measured one, and in 44 magnetic insulators of 3d metals it missed by 0.7 eV on average."}, "notes": ["Whether the gap is direct is judged in the zone of the magnetic cell, which is 4 times as large as the crystal's primitive cell and folds its bands.", "An atomic sphere holds only a third to three quarters of a 4d or 5d ion's spin.", "The remaining notes are on the crystal's structure and ground state.", "r²SCAN+rVV10 can choose the wrong magnetic order, or give one to a crystal that really has none."], "caution": "The crystal's structure or ground state is in some doubt; see the notes after the results.", "structure": {"cell": {"a": 6.279, "c": 6.85}, "sites": [["K", "1a", 0, 0, 0], ["Mg", "1d", "1/3", "2/3", 0.5], ["Ru", "1f", "2/3", "1/3", 0.5], ["Cl", "6l", 0.3731, 0.014, 0.2983]], "relaxed_in": "r²SCAN+rVV10", "starting_structure": "a calculated one from the Alexandria database"}, "values": {"band_gap_eV": 2.16, "gap_type": "indirect, but nearly direct", "least_direct_gap_eV": 2.18, "sizes_of_the_largest_moments_within_atomic_spheres_μB": {"Ru": 0.76}}, "ground_state": {"method": "r²SCAN+rVV10", "program": "dft", "energy_above_hull_meV_per_atom": 29, "band_gap_eV": 0.66, "magnetic_order": "antiferromagnetic", "kind_of_order_is_decided_in_this_method": false}, "notes_on_the_results": {"notes": ["The remaining notes are on the crystal's structure and ground state.", "The magnetic order is undecided, since the lowest states are too close to rank with confidence.", "In its magnetic order, a distortion strains the crystal by up to 0.4% and shifts atoms by up to 0.03 Å, which is averaged out in the structure that is given.", "The ground state leaves out spin–orbit coupling, which is strong on Ru, and can change or remove the moments, and with them the order and any gap."]}, "run_times": {"this_property": ["HSE06 single point with band energies (36 atoms, 9 k-points, bands at 6 k-points, spin-polarised): 5.5 min on 32 vCPUs (Intel Xeon)."]}}